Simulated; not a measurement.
{"formula": "Sc6NiPd5", "space_group": "Immm", "property": "relaxed structure and formation energy", "method": {"name": "r²SCAN", "program": "dft", "known_error": "On alloys and other crystals with few anions or none in our tests, it missed measured formation enthalpies by 0.05 eV per atom and volumes by 1.5% on average. Its competing phases and elements may have used any of our builds. Put on one zero, their energies agreed within 0.13 meV per atom in nine of ten, but about one magnetic run in fifty ended in another state."}, "notes": ["A learned potential took the relaxation's first steps, and DFT finished it. No distortion of lower symmetry was looked for, except any that an order of spins or orbitals brings, so the crystal may be unstable against one.", "The hull is built from a list of measured and predicted phases of these elements, in the same method. Most of those were relaxed by a learned potential and then loosely by DFT, which in a few left the potential's cell as it was.", "In our tests the cohesive energies of 22 transition metals missed by 0.4 eV per atom on average, and a compound carries its elements' errors in proportion.", "The states at the Fermi level are averaged over about 0.1 eV.", "A label such as Sc1 counts that element's sites, in the structure's order.", "The formation energy is relative to hcp Sc (ferromagnetic in r²SCAN, unlike the real metal; the moments lower that metal by about 40 meV per Sc atom), ferromagnetic fcc Ni and fcc Pd (ferromagnetic in r²SCAN, unlike the real metal; the moments lower that metal by about 10 meV per Pd atom).", "Our list of phases has no other structure of this formula, so none was compared."], "values": {"formation_energy_eV_per_atom": -0.829, "energy_above_hull_meV_per_atom": 5, "cohesive_energy_eV_per_atom": 4.94, "band_gap_eV": 0.0, "states_at_fermi_level_per_eV_per_atom": 0.6, "unenhanced_sommerfeld_coefficient_mJ_per_K2_per_mol_of_atoms": 1.42, "density_g_per_cm3": 6.8, "volume_Å3_per_atom": 17.51, "magnetic_order": "none", "dimensions_of_bonding": 3, "is_polar": false, "nearest_neighbours_Å": {"Sc–Ni": 2.78, "Sc–Pd": 2.81}, "neighbours": {"Sc1": "2 Ni at 2.81 Å, 6 Pd (2 at 2.82, 2 at 2.86 and 2 at 2.87 Å) and 6 Sc (1 at 3.19, 4 at 3.24 and 1 at 3.36 Å)", "Sc2": "1 Ni at 2.78 Å, 7 Pd at 2.81 to 2.87 Å and 6 Sc at 3.23 to 3.33 Å", "Ni": "8 Sc (4 at 2.78 and 4 at 2.81 Å) and 6 Pd at 3.28 Å", "Pd1": "8 Sc (4 at 2.81 and 4 at 2.86 Å), 2 Ni at 3.28 Å and 4 Pd at 3.28 Å", "Pd2": "8 Sc (6 at 2.82 and 2 at 2.87 Å), 4 Pd (2 at 3.25 and 2 at 3.28 Å) and 2 Ni at 3.28 Å", "Pd3": "8 Sc (2 at 2.84, 4 at 2.85 and 2 at 2.87 Å) and 6 Pd (2 at 3.25 and 4 at 3.28 Å)"}, "lowest_mixture_of_other_formulas": [{"formula": "ScPd", "space_group": "Pm-3m", "share_of_atoms": 0.833, "formation_energy_eV_per_atom": -0.908, "structure_is_from": "the Materials Project"}, {"formula": "ScNi", "space_group": "Pm-3m", "share_of_atoms": 0.167, "formation_energy_eV_per_atom": -0.466, "structure_is_from": "the Materials Project"}], "energy_above_that_mixture_meV_per_atom": 5}, "structure": {"cell": {"a": 4.626, "b": 6.552, "c": 13.864}, "sites": [["Sc", "4g", 0, 0.2433, 0], ["Sc", "8l", 0, 0.2535, 0.3366], ["Ni", "2b", 0, 0.5, 0.5], ["Pd", "2c", 0.5, 0.5, 0], ["Pd", "4i", 0, 0, 0.1679], ["Pd", "4j", 0.5, 0, 0.3323]], "relaxed_in": "r²SCAN", "before_relaxation": {"source": "a calculated one from the Alexandria database", "space_group": "Immm", "cell": {"a": 4.707, "b": 6.467, "c": 14.091}, "sites": [["Sc", "4g", 0, 0.244, 0], ["Sc", "8l", 0, 0.2532, 0.3365], ["Ni", "2b", 0, 0.5, 0.5], ["Pd", "2c", 0.5, 0.5, 0], ["Pd", "4i", 0, 0, 0.168], ["Pd", "4j", 0.5, 0, 0.332]]}}, "notes_on_the_results": {"notes": ["The relaxed crystal is itself among the listed phases, one from Alexandria.", "No lower state came from starting with parallel or opposed spins."]}, "run_times": {"relaxation_and_ground_state": ["The learned potential PET-OMat, first guess at the structure, which DFT may not use (12 atoms): 12 s on 4 vCPUs (AMD EPYC).", "r²SCAN single point, 8 runs (12 atoms): from 14 s (160 k-points, light settings) to 34 s (160 k-points, spin-polarised, light settings) on 4 vCPUs (AMD EPYC), summing to 2.9 min.", "r²SCAN single point, 5 runs: from 10 s (12 atoms, 432 k-points) to 61 s (24 atoms, 120 k-points, spin-polarised, light settings) on 16 vCPUs (AMD EPYC), summing to 3.1 min.", "r²SCAN relaxation, 2 runs (12 atoms, 5 steps): 13 s (200 k-points) and 20 s (432 k-points) on 16 vCPUs (AMD EPYC).", "r²SCAN single point with band energies (12 atoms, 192 k-points, bands at 175 k-points): 15 s on 16 vCPUs (AMD EPYC).", "Together these used 74 vCPU-minutes."]}}